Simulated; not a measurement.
{"formula": "CdSe", "space_group": "P6_3mc", "property": "orbital make-up of the electronic states", "method": {"name": "r²SCAN+rVV10, with Löwdin's projections of the states", "program": "our DFT code", "known_error": "In our tests on 61 crystals, our DFT code and VASP agreed within 0.05 eV on a centre and 1 point on a share nine times in ten, but another choice of orbitals often changes a share by 10 to 60% of itself, and typically moves a centre by 0.1 eV, or by 0.3 for an early metal's d and 0.7 for a metal's p."}, "notes": ["Our DFT code projects the states on free atoms' orbitals, made orthogonal by Löwdin's method, and our own script averages over energy, so counts and shares are approximate.", "A shell's centre is the mean energy of the middle 80% of its filled states, over all its element's atoms, and its marks are the means around their 10% and 90% points. Its count includes its share of the bonds, so a formally empty shell has one too.", "In our tests against measurement (in arXiv:1505.05245 and arXiv:2007.11150), r²SCAN put the d states of Zn and Cd 1.6 to 3.2 eV too high.", "Energies are from the valence-band top, and states are counted down to −17 eV. A shell may have gaps between its marks, so its centre is a mean and needn't be a level. Weight in a distant band can pull a mark far out, and the centre too.", "The shares of the highest filled and the lowest empty state are means over any states that are degenerate with them. Those within 0.3 eV can differ, since a flatter band nearby can outweigh that state.", "These states are calculated without spin–orbit coupling, which would split Se 4p.", "The remaining notes are on the crystal's structure and ground state.", "A crystal with this formula and space group has been made, but this one began from another, predicted structure, and needn't have the same arrangement of atoms."], "caution": "Some of these results are doubtful; see the notes after them.", "values": {"filled_shells": {"Cd 4d": {"electrons_per_atom": 10.0, "centre_eV": -7.85, "lower_mark_eV": -8.1, "upper_mark_eV": -7.5}, "Se 4p": {"electrons_per_atom": 5.2, "centre_eV": -1.99, "lower_mark_eV": -4.6, "upper_mark_eV": -0.7}}, "shares_within_0.3_eV_of_the_valence_band_top_percent": {"Se 4p": 92, "Cd 4d": 6, "the rest": 2}, "shares_within_0.3_eV_of_the_conduction_band_bottom_percent": {"Se 4p": 9, "the rest": 90}, "shares_of_the_highest_filled_state_percent": {"Se 4p": 93, "Cd 4d": 6, "the rest": 1}, "shares_of_the_lowest_empty_state_percent": {"the rest": 100}}, "structure": {"cell": {"a": 4.316, "c": 14.081}, "sites": [["Cd", "2a", 0, 0, 0], ["Cd", "2b", "1/3", "2/3", 0.2501], ["Se", "2a", 0, 0, 0.1877], ["Se", "2b", "1/3", "2/3", 0.4379]], "relaxed_in": "r²SCAN+rVV10", "starting_structure": "a calculated one from the Open Quantum Materials Database"}, "ground_state": {"method": "r²SCAN+rVV10", "program": "our DFT code", "energy_above_hull_meV_per_atom": 0, "magnetic_order": "none"}, "notes_on_the_results": {"notes": ["At the conduction-band bottom the band is so light that few k-points lie near it, so the shares within 0.3 eV of it may be off by 10 points.", "The rest of the states lies in shells that aren't named, such as most elements' outer s, or in no orbital, as between the atoms. At the conduction-band bottom it is so large that the named shells are a poor description. Most metals' empty p shells aren't projected on, so their neighbours' counts and shares take in part of that weight.", "The remaining notes are on the crystal's structure and ground state.", "At its size, the gap in r²SCAN+rVV10 is typically 20 to 40% too narrow, by our tests, and can be under half the real one."]}, "run_times": {"this_property": ["Our DFT code, r²SCAN+rVV10 single point with density of states (8 atoms, 147 k-points, 900-point k-mesh for the density of states): 17 s on 16 vCPUs (AMD EPYC)."]}}